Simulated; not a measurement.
{"step": "Ir(hfac)(CO)2* → Ir(CO)2* + hfac*", "abbreviations": {"hfac": "hexafluoroacetylacetonate, C5HO2F6"}, "face": "Ir(211)", "about": "Part of a network of reactions for the thermal atomic layer deposition of Ir on itself. The slab was cut from the crystal at rev-vdW-DF2's lattice (a = 3.859 Å), and is 8.5 Å thick, with its lowest 50% of atoms held. It has (111) terraces three atoms wide, between (100) steps. In rev-vdW-DF2's tests of this slab with Cl, CO and an adatom, a finer k-mesh than the energies' moved an energy of adsorption by up to 0.008 eV (0.4%), a wider cell (where the site was the same) by 0.009 eV (0.5%), and more held layers by 0.02 eV (1.2%), where the percentages are of those energies' mean size.", "method": "Plane-wave PAW DFT in our DFT code. rev-vdW-DF2 made the structures and vibrations, from starts that learned potentials proposed, and r²SCAN+rVV10, optB88-vdW and RPBE are single points on those structures. optB88-vdW is close kin to rev-vdW-DF2, so their agreement shows little, and RPBE has no dispersion, so it binds large fragments too weakly. A star marks what is adsorbed. Each fragment is alone in its cell on a clean face, where a film that grows is crowded and rough. Energies are electronic, with no zero-point energy unless they say so. The slab is Ir120, with its lowest 60 atoms held, in a cell of 1.82 nm² by 27.5 Å, with a dipole correction. Its k-mesh is 2×2 shifted for structures and 2×2 shifted for energies, which are extrapolated from a Gaussian smearing of 0.2 eV. Each energy had a search for lower electronic states. rev-vdW-DF2's also tested for a magnet, and the other methods have spin only where it found one. Wavenumbers are with the slab held still, so by the reduced mass the stretch of a bond to one of its atoms is too low, by up to about half where that atom is much the lighter. Reactants and products are each at their lowest found, and apart, from runs that aren't among those timed here. For a metal complex that any cycle doses, a whole silane, H2, O2, O3 and N2O, that is only among the forms in which it lands from the gas. Free molecules and solids were relaxed in rev-vdW-DF2 too, in cells and meshes of their own, and each method has one cutoff for them and the slab. Atoms count as bonded within 1.22 times the sum of their covalent radii plus 0.1 Å, and hollows of different stacking aren't told apart.", "search": "The learned potential PET-MAD began 32 scans, and refined the lowest, which it also tried at 24 other places. Another learned potential climbed from 32 copies of the lowest tops. DFT tried 2 of the lowest paths, and a lower one may exist. Moves between sites and conformers are taken to be faster than the step. One calculator jumped between all these structures, which is the likely cause of any warning on its trajectory's energy.", "known_errors": ["Against 15 barriers of small molecules on Ru, Rh, Ir and NiAl, derived from measurements (three are those of functionals that match molecular beams, one of them RPBE), the mean absolute error was 0.41 eV (46% of the mean size) in rev-vdW-DF2, 0.50 (55%) in r²SCAN+rVV10, 0.35 (39%) in optB88-vdW and 0.16 (18%) in RPBE. On average rev-vdW-DF2 put the 7 from the gas 0.56 eV (77%) too low, the 5 splittings on the surface 0.29 eV (31%) too low and the 3 recombinations 0.28 eV (22%) too high. In rev-vdW-DF2, 29 differences between them of over 0.2 eV (0.87 on average) were 58% off, and 86% had the right sign. So rev-vdW-DF2 missed our pass mark (0.2 eV and 25%, with differences under 50% off and 85% right in sign). RPBE met it. Trends between faces are barely tested. No measured case had a halogen, a precursor or a large ligand, or was on Mo or a silicide.", "In all 26 whole reactions that were checked against tabulated enthalpies (of metal halides, carbonyls and RuO₄), all four methods put the way from the gaseous precursor to the film too far uphill, by a mean 1.6 to 1.9 eV a molecule (47% to 57% of the mean size). Their spread doesn't show this error, and how it's shared among the steps is unknown.", "A random 162 steps were searched again on PET-MAD alone, about three times as hard and from another seed. In rev-vdW-DF2 its top was over 0.1 eV lower (about 14% of a typical barrier) in 24, and that much higher in 11. Only 10 of the lower ones were converged saddles that lead to the products, and those were at most 0.5 eV lower.", "As a test of the program alone, VASP made r²SCAN+rVV10 single points on the same structures for 1099 steps of smaller fragments without spin. Its barriers differed from our DFT code's by a mean 0.004 eV (0.6% of their mean size), and by at most 0.03."], "outcome": "The top is a saddle that was converged on DFT's forces, with a negative curvature along its mode. DFT relaxations from its two sides gave the structures before and after it. Those could stop at 0.05 eV/Å, so either may be a shelf and no true minimum.", "top_above_the_reactants_eV": {"rev-vdW-DF2": 0.31, "r²SCAN+rVV10": 0.34, "optB88-vdW": 0.26, "RPBE": 0.08, "range": "0.26 eV, 105% of their mean size (0.08 eV without RPBE)"}, "top_above_the_free_molecule_eV": {"rev-vdW-DF2": -3.9, "r²SCAN+rVV10": -4.67, "optB88-vdW": -3.86, "RPBE": -1.57, "range": "3.10 eV, 89% of their mean size (0.81 eV without RPBE)", "signs": "agree"}, "reaction_energy_eV": {"rev-vdW-DF2": -0.79, "r²SCAN+rVV10": -0.79, "optB88-vdW": -0.74, "RPBE": -1.18, "range": "0.44 eV, 50% of their mean size (0.05 eV without RPBE)", "signs": "agree"}, "rates": {"about": "By transition-state theory, at kT/h over the highest in free energy of the top and the two sides, with no tunnelling, diffusion or count of equivalent paths. Where two fragments meet, a constant is per site, and is to be multiplied by both coverages. The adsorbate's atoms vibrate harmonically on a rigid slab, with imaginary modes and those under 50 cm⁻¹ raised to that, which understates the entropy of what is loosely bound.", "°C": [200, 300, 400], "forward": {"rev-vdW-DF2_zero_point_change_to_the_top_eV": 0.01, "rev-vdW-DF2_prefactor_over_the_top_at_300_°C_per_s": "1.3e+13", "log10_rate_constant_per_s": {"rev-vdW-DF2": [9.8, 10.4, 10.8], "r²SCAN+rVV10": [9.4, 10.0, 10.5], "optB88-vdW": [10.3, 10.8, 11.1], "RPBE": [12.2, 12.4, 12.5], "range": [2.8, 2.4, 2.0], "range_without_RPBE": [0.9, 0.8, 0.6]}}, "backward": {"rev-vdW-DF2_zero_point_change_to_the_top_eV": -0.01, "rev-vdW-DF2_prefactor_over_the_top_at_300_°C_per_s": "9.2e+12", "log10_rate_constant_per_s": {"rev-vdW-DF2": [1.4, 3.4, 4.9], "r²SCAN+rVV10": [1.0, 3.1, 4.6], "optB88-vdW": [2.4, 4.3, 5.6], "RPBE": [-0.3, 2.0, 3.7], "range": [2.7, 2.3, 1.9], "range_without_RPBE": [1.4, 1.2, 1.0]}}, "from_the_gas": {"about": "Of an ideal gas that is trapped at every collision, and then either leaves or takes this step, on 15 sites a nm².", "collisions_per_site_and_s_at_10_Pa": [3800.0, 3400.0, 3200.0], "log10_chance_per_collision": {"rev-vdW-DF2": [0.0, 0.0, 0.0], "r²SCAN+rVV10": [0.0, 0.0, 0.0], "optB88-vdW": [0.0, 0.0, 0.0], "RPBE": [0.0, 0.0, 0.0], "range": [0.0, 0.0, 0.0], "range_without_RPBE": [0.0, 0.0, 0.0]}}}, "in_rev-vdW-DF2": {"apart": {"Ir(hfac)(CO)2*": "Ir to 5 Ir; C to 1 Ir (×4); O to 1 Ir", "Ir(CO)2*": "Ir to 5 Ir; C to 1 Ir", "hfac*": "O to 1 Ir (×2); C to 1 Ir (×2)"}, "along_the_path": {"before": {"eV_against_the_top_on_the_structures_mesh": -0.19, "parting_Ir1–O11_Å": 2.27, "bonded": "Ir to 5 Ir; C to 1 Ir (×3); O to 1 Ir"}, "top": {"eV_against_the_top_on_the_structures_mesh": 0.0, "parting_Ir1–O11_Å": 3.08, "bonded": "Ir to 5 Ir; C to 1 Ir (×3); O to 1 Ir"}, "after": {"eV_against_the_top_on_the_structures_mesh": -0.2, "parting_Ir1–O11_Å": 3.66, "bonded": "Ir to 5 Ir; C to 1 Ir (×3); O to 1 Ir"}}, "at_the_top": {"bonds_to_the_slab_Å": {"Ir1–Ir(s)": [2.63, 2.68, 2.73, 2.76, 2.76], "C2–Ir(s)": [2.06], "O6–Ir(s)": [2.02], "C7–Ir(s)": [2.19], "C8–Ir(s)": [2.15]}, "own_bonds_Å": {"Ir1–C2": 2.02, "C2–O3": 1.18, "Ir1–C4": 1.88, "C4–O5": 1.15, "O6–C7": 1.34, "C7–C8": 1.46, "C8–C10": 1.48, "C10–O11": 1.22, "C10–C12": 1.56, "C12–F13": 1.34, "C12–F14": 1.36, "C12–F15": 1.36, "C7–C16": 1.53, "C16–F17": 1.35, "C16–F18": 1.35, "C16–F19": 1.35}, "bader_charge_e": -0.76, "bader_charges_e": {"Ir1": 0.32, "C2": 0.81, "O3": -1.05, "C4": 0.97, "O5": -1.08, "O6": -0.96, "C7": 0.58, "C8": -0.12, "C10": 1.02, "O11": -1.07, "C12": 1.75, "F13": -0.64, "F14": -0.64, "F15": -0.61, "C16": 1.75, "F17": -0.63, "F18": -0.61, "F19": -0.64}, "work_function_eV": {"clean": 5.53, "with_it": 5.94}, "d_band_centre_of_the_bonded_atoms_when_clean_eV": -2.08, "largest_move_of_a_slab_atom_Å": 0.12, "wavenumbers_cm-1": "49i 34 39 42 44 45 59 64 66 74 78 95 104 119 129 192 207 209 217 229 294 313 317 337 381 390 394 409 425 463 470 485 494 511 536 563 625 672 701 732 772 823 899 987 1051 1063 1081 1100 1127 1187 1223 1247 1381 1671 1805 1989 3055", "structure_Å": "Ir1 0.00 0.00 0.86; C2 -1.49 0.91 1.87; O3 -1.77 1.34 2.93; C4 1.26 0.35 2.21; O5 1.97 0.56 3.09; O6 -2.10 -2.47 2.00; C7 -1.99 -3.80 2.06; C8 -0.71 -4.50 2.15; H9 -0.76 -5.50 2.60; C10 0.57 -3.81 2.37; O11 0.83 -2.63 2.25; C12 1.69 -4.75 2.95; F13 2.90 -4.18 2.88; F14 1.74 -5.94 2.29; F15 1.40 -5.02 4.25; C16 -3.19 -4.44 2.76; F17 -4.37 -4.03 2.21; F18 -3.21 -4.06 4.06; F19 -3.17 -5.79 2.73; Ir(s) 0.34 -1.44 -1.37; Ir(s) -0.19 1.31 -1.41; Ir(s) 2.24 0.36 -0.66; Ir(s) -1.87 -1.88 0.08; Ir(s) -2.51 0.83 0.09; Ir(s) -1.37 -4.59 0.11"}}, "notes": ["Whatever has over nine atoms other than H is in a wider cell than the rest. Each energy is taken against its own cell's clean slab."], "run_times": ["a search for a fragment's poses with the learned potential PET-MAD (139 atoms): 3,022 s on 16 vCPUs (AMD EPYC).", "a search for a step's saddles with the learned potential PET-MAD (139 atoms): 3,294 s on 16 vCPUs (Intel Xeon).", "rev-vdW-DF2 search for a saddle and its ends in our DFT code, with the learned potential PET-MAD choosing the steps, 2 runs (139 atoms): 2,395 to 5,357 s each on 16 vCPUs (Intel Xeon).", "rev-vdW-DF2 relaxation of a slab in our DFT code (120 atoms): 117 s on 16 vCPUs (AMD EPYC).", "rev-vdW-DF2 single point on a slab in our DFT code, with a search for lower electronic states, 3 runs (120 to 139 atoms): 104 to 699 s each on 16 vCPUs (AMD EPYC).", "r²SCAN+rVV10 single point on a slab in our DFT code, with a search for lower electronic states, 2 runs (120 to 139 atoms): 302 to 311 s each on 16 vCPUs (AMD EPYC).", "optB88-vdW single point on a slab in our DFT code, with a search for lower electronic states, 2 runs (120 to 139 atoms): 120 to 196 s each on 16 vCPUs (AMD EPYC, Intel Xeon).", "RPBE single point on a slab in our DFT code, with a search for lower electronic states, 2 runs (120 to 139 atoms): 76 to 108 s each on 16 vCPUs (AMD EPYC).", "searches for saddles and their ends with a learned potential, and not DFT (139 atoms): 17 s on one shared H100.", "rev-vdW-DF2 force constants of an adsorbate by finite differences in our DFT code, 4 runs (139 atoms): 1,266 to 5,128 s each on 16 vCPUs (AMD EPYC, Intel Xeon)."]}